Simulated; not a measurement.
{"reaction": "V(NEtMe)4 + NH3 → V(NH2)(NEtMe)3 + HNEtMe", "what": "Exchange of NEtMe in tetrakis(ethylmethylamido)vanadium with NH3, in the gas", "ligands": {"NEtMe": "ethylmethylamido", "NH2": "amido"}, "about": "Each species is calculated as one uncharged molecule in vacuum, in its lowest form found, whatever its form in a real solid, liquid or vapour. Molecules are chosen to fill series, and some have never been made.", "series": ["Exchange of NEtMe in M(NEtMe)4 with NH3, in the gas", "Exchange of X in VX4 with NH3, in the gas", "Exchange of NEtMe in V(NEtMe)4 with a co-reactant, in the gas"], "method": {"program": "The DFT code, in Gaussian basis sets, with all electrons and scalar relativity (X2C).", "structures": "Shapes, conformers and spins were searched with the learned potential OrbMol-v2. The lowest few of each spin were then relaxed in PBE0-D3(BJ), which also gave the harmonic vibrations. That used x2c-TZVPPall on C and H, and the energies' basis on other atoms.", "energies": "Single points on those structures, each with a search for lower electronic states, in x2c-TZVPPall (quadruple zeta from K on) with added diffuse functions, and with no counterpoise correction. Open shells are unrestricted, and so is a singlet where that lowers it. Each species has the spin that is lowest in ωB97M-V, which is the main method. ωB97M(2) is a double hybrid. Its second-order term can fail badly for a partly filled d shell, above all in the first row.", "thermal_terms": "An ideal gas at 1 bar, of rigid rotors with PBE0-D3(BJ)'s unscaled harmonic vibrations. The entropy of modes under about 100 cm⁻¹ is damped by Grimme's formula. Only one conformer counts, so entropies and free energies of floppy molecules are rough. All the methods share these terms, and the spin–orbit shift.", "charges_and_bond_orders": "Intrinsic charges and spin populations come from the DFT code's own form of intrinsic atomic orbitals, and bond orders are Wiberg–Mayer indices in similar orbitals.", "spin_orbit_coupling": "Only degenerate radicals' first-order lowering is counted, from their PBE0 orbitals, or for a free atom from the DFT code's built-in PBE atom."}, "check_against_measurements": "This reaction counts as unchecked, as the check had too few cases like it. On 30 measured exchange enthalpies (nearly all the mean, per ligand, of replacing all of a centre's halides, methyls or hydrides with HF or water), ωB97M-V is off by a mean of 5 kJ/mol (11%), and passes the marks that were set beforehand.", "check_of_the_search": "Of 139 random reactions that were searched again, with 2.5 times the effort and other random starts, 0 of 263 species and 2 of 32 saddles came out over 4 kJ/mol lower. The largest fall in a barrier was 41 kJ/mol (13%). The reaction enthalpies moved by a mean of 0.1 kJ/mol (0.04%). That leaves out 1 whose repeat hadn't ended.", "products_less_reactants": {"enthalpy_at_298_K_kJ_per_mol": {"ωB97M-V": 14.6, "PBE0-D3(BJ)": 16.5, "r²SCAN-D4": 17.1, "ωB97M(2)": 19.9}, "agreement": "The 4 values agree on its sign. They span 5 kJ/mol, or 36% of ωB97M-V's.", "its_parts_kJ_per_mol": {"ωB97M-V electronic energy": 14.2, "spin–orbit shift": 0.0, "PBE0-D3(BJ) zero-point energy": 4.3, "heating to 298 K": -3.8}, "PBE0-D3(BJ)_entropy_at_298_K_J_per_mol_K": 38, "ωB97M-V_Gibbs_energy_at_1_bar_kJ_per_mol": {"298 K": 3, "500 K": -7, "700 K": -17}, "D3(BJ)_dispersion's_part_of_PBE0's_value_kJ_per_mol": 16.7}, "barrier": {"path": "One step, in the reactant's spin, in which one molecule of the co-reactant binds to the centre, and passes a hydrogen to the leaving ligand's donor atom. No other mechanism was searched, and one may be faster. Any complex of the two reactants isn't calculated here. Where a Lewis acid meets a base such as NH3 or H2O, the barrier from their complex can be higher by 100 kJ/mol or more.", "search": "It's the lowest found in 48 tries with the learned potential OrbMol-v2, refined in PBE0-D3(BJ). Only the potential's own saddle, which lies close by, was followed downhill to both sides.", "check_against_measurements": "This kind of step is unchecked, as the check had no such case. A check on 9 measured activation energies (of β-hydride elimination from alkyls of B, Al and Ga, and of the decay of SiH4, Si2H6 and GeH4) missed its marks, as only 5 gave a saddle in PBE0. With ωB97M-V added for such saddles, 9 of the same cases give one, and ωB97M-V is off by a mean of 10 kJ/mol (6.3%), and most on Si2H6, whose saddle lies under its products. Its changes between like molecules are 83% off, and too few are clear for a verdict.", "from_the_separate_reactants_to_the_saddle_without_tunnelling": {"enthalpy_at_298_K_kJ_per_mol": {"ωB97M-V": 65.5, "PBE0-D3(BJ)": 62.0, "r²SCAN-D4": 55.3, "ωB97M(2)": 58.6}, "agreement": "The 4 values agree on its sign. They span 10 kJ/mol, or 16% of ωB97M-V's.", "its_parts_kJ_per_mol": {"ωB97M-V electronic energy": 71.2, "spin–orbit shift": 0.0, "PBE0-D3(BJ) zero-point energy": 2.3, "heating to 298 K": -8.0}, "PBE0-D3(BJ)_entropy_at_298_K_J_per_mol_K": -190, "ωB97M-V_Gibbs_energy_at_1_bar_kJ_per_mol": {"298 K": 122, "500 K": 158, "700 K": 192}, "D3(BJ)_dispersion's_part_of_PBE0's_value_kJ_per_mol": -25.3}, "saddle_in_PBE0-D3(BJ)": {"imaginary_wavenumber_cm⁻¹": 1179, "breaking": [{"bond": "N–H", "length_Å": 1.307, "order": 0.42}, {"bond": "V–N", "length_Å": 2.124, "order": 0.48}], "forming": [{"bond": "N–H", "length_Å": 1.247, "order": 0.45}, {"bond": "V–N", "length_Å": 2.187, "order": 0.37}], "moving_hydrogen's_intrinsic_charge_e": 0.29, "centre's_intrinsic_charge_e": 1.31, "atoms_Å": "V 0.000 0.000 0.000; C 0.807 -1.525 -3.773; C 1.113 -0.543 -2.648; N 0.856 -1.047 -1.314; C 1.661 -2.206 -1.010; H -0.221 -1.888 -3.710; H 1.473 -2.388 -3.756; H 0.932 -1.031 -4.738; H 2.169 -0.240 -2.735; H 0.516 0.361 -2.791; H 1.400 -3.061 -1.644; H 2.733 -2.011 -1.162; H 1.514 -2.506 0.026; C -2.677 -2.492 0.865; C -1.168 -2.525 0.661; N -0.474 -1.368 1.195; C -0.551 -1.315 2.633; H -2.943 -2.502 1.923; H -3.097 -1.588 0.420; H -3.145 -3.360 0.396; H -0.763 -3.438 1.124; H -0.955 -2.597 -0.407; H -1.511 -0.938 3.010; H 0.242 -0.692 3.047; H -0.413 -2.321 3.052; C 2.989 -0.211 1.721; C 3.008 0.669 0.487; N 1.710 1.243 0.210; C 1.770 2.283 -0.794; H 2.710 0.367 2.604; H 3.974 -0.646 1.898; H 2.274 -1.030 1.613; H 3.734 1.482 0.636; H 3.368 0.095 -0.378; H 0.783 2.734 -0.925; H 2.467 3.077 -0.494; H 2.097 1.908 -1.770; C -3.389 1.653 0.243; C -2.217 1.882 -0.700; N -1.440 0.692 -0.980; C -2.087 -0.110 -1.997; H -3.942 2.581 0.411; H -4.090 0.922 -0.164; H -3.029 1.279 1.202; H -1.566 2.659 -0.295; H -2.592 2.283 -1.652; H -1.557 -1.047 -2.144; H -2.118 0.422 -2.959; H -3.124 -0.356 -1.733; N -0.261 1.472 1.596; H 0.959 1.593 1.142; H -0.391 1.154 2.545; H -0.853 2.281 1.473"}}, "rates": {"method": "Transition-state theory for this one path, with no tunnelling or recrossing, for a free precursor molecule in 100 Pa of the co-reactant. It's capped where the step or its reverse would outrun the collisions of hard spheres 5 Å across. Where the two bind by over about 90 kJ/mol, most of the precursor can be held as their complex, and reacts more slowly than this. It's the forward rate alone, in the high-pressure limit, so a small molecule at a reactor's pressure can be far slower, and a surface far faster. The rates aren't checked against measurements, and an error of 10 kJ/mol changes one 8-fold at 300 °C. The methods share their entropies, whose error can be tenfold too, and isn't in the spread.", "200 °C": {"log10_of_the_rate_per_s": {"ωB97M-V": -6.9, "PBE0-D3(BJ)": -6.5, "r²SCAN-D4": -5.8, "ωB97M(2)": -6.2}, "spread_across_methods_in_powers_of_ten": 1.1, "in_ωB97M-V": {"set_by": "the saddle", "ΔH_kJ_per_mol": 66, "log10_of_the_prefactor_of_exp(−ΔH/RT)_per_s": 0.3}}, "300 °C": {"log10_of_the_rate_per_s": {"ωB97M-V": -5.5, "PBE0-D3(BJ)": -5.2, "r²SCAN-D4": -4.5, "ωB97M(2)": -4.9}, "spread_across_methods_in_powers_of_ten": 0.9, "in_ωB97M-V": {"set_by": "the saddle", "ΔH_kJ_per_mol": 67, "log10_of_the_prefactor_of_exp(−ΔH/RT)_per_s": 0.6}}, "400 °C": {"log10_of_the_rate_per_s": {"ωB97M-V": -4.4, "PBE0-D3(BJ)": -4.2, "r²SCAN-D4": -3.6, "ωB97M(2)": -3.9}, "spread_across_methods_in_powers_of_ten": 0.8, "in_ωB97M-V": {"set_by": "the saddle", "ΔH_kJ_per_mol": 68, "log10_of_the_prefactor_of_exp(−ΔH/RT)_per_s": 0.8}}}, "species": [{"species": "V(NEtMe)4", "name": "tetrakis(ethylmethylamido)vanadium", "formula": "C12H32N4V", "spin": "doublet", "⟨S²⟩_in_ωB97M-V": 0.765, "starts_relaxed": {"by the learned potential": 68, "by DFT, until clearly higher": 2}, "in_PBE0-D3(BJ)": {"bonds_to_the_centre": [{"ligand": "NEtMe", "count": 4, "distances_Å": {"V–N": 1.86}, "bond_order": 0.93, "relaxed_force_constant_N_per_m": 319, "ligand's_intrinsic_charge_e": -0.32}], "angles_degrees": {"N–V–N": [109, 110]}, "centre's_charge_e": {"intrinsic": 1.28, "Bader": 1.95}, "centre's_intrinsic_spin_population": 1.17, "dipole_moment_D": 0.12, "highest_filled_level_eV": -5.67, "orbital_gap_eV": 4.99, "zero_point_energy_kJ_per_mol": 1158.8, "entropy_at_298_K_J_per_mol_K": 706, "strongest_harmonic_infrared_bands_[cm⁻¹,km/mol]": [[906, 159], [1020, 376], [1214, 150], [2965, 299], [2975, 363]], "atoms_Å": "V 0.000 0.000 0.000; C -0.388 -1.265 -3.826; C 0.358 -0.359 -2.857; N 0.512 -0.921 -1.532; C 1.471 -1.997 -1.469; H -1.387 -1.492 -3.449; H 0.137 -2.209 -3.981; H -0.492 -0.781 -4.800; H 1.347 -0.117 -3.278; H -0.180 0.588 -2.768; H 1.138 -2.884 -2.023; H 2.444 -1.698 -1.885; H 1.630 -2.302 -0.433; C -1.643 -0.590 3.354; C -0.263 -0.845 2.763; N -0.263 -1.230 1.369; C -0.847 -2.527 1.127; H -2.158 0.193 2.793; H -2.266 -1.485 3.336; H -1.559 -0.268 4.395; H 0.337 0.063 2.866; H 0.245 -1.624 3.353; H -0.329 -3.303 1.710; H -0.762 -2.789 0.072; H -1.911 -2.577 1.392; C 2.852 1.676 2.407; C 2.514 0.783 1.221; N 1.333 1.196 0.494; C 1.498 2.441 -0.217; H 3.090 2.693 2.092; H 3.718 1.284 2.944; H 2.012 1.727 3.103; H 3.381 0.748 0.542; H 2.357 -0.239 1.577; H 0.633 2.628 -0.856; H 1.593 3.298 0.461; H 2.392 2.427 -0.857; C -3.193 1.159 -2.201; C -2.668 0.336 -1.033; N -1.565 0.952 -0.326; C -1.947 2.109 0.444; H -4.002 0.629 -2.707; H -3.584 2.122 -1.871; H -2.401 1.347 -2.928; H -2.337 -0.638 -1.404; H -3.495 0.137 -0.333; H -1.113 2.443 1.063; H -2.796 1.892 1.111; H -2.242 2.953 -0.192"}}, {"species": "NH3", "name": "ammonia", "formula": "H3N", "smiles": "N", "spin": "singlet"}, {"species": "V(NH2)(NEtMe)3", "name": "amidotris(ethylmethylamido)vanadium", "formula": "C9H26N4V", "spin": "doublet", "⟨S²⟩_in_ωB97M-V": 0.765, "starts_relaxed": {"by the learned potential": 48, "by DFT, until clearly higher": 2}, "in_PBE0-D3(BJ)": {"bonds_to_the_centre": [{"ligand": "NH2", "count": 1, "distances_Å": {"V–N": 1.868}, "bond_order": 0.95, "relaxed_force_constant_N_per_m": 302, "ligand's_intrinsic_charge_e": -0.38}, {"ligand": "NEtMe", "count": 3, "distances_Å": {"V–N": 1.854}, "bond_order": 0.95, "relaxed_force_constant_N_per_m": 324, "ligand's_intrinsic_charge_e": -0.31}], "angles_degrees": {"N–V–N": [108, 110, 111, 112]}, "centre's_charge_e": {"intrinsic": 1.31, "Bader": 1.96}, "centre's_intrinsic_spin_population": 1.17, "dipole_moment_D": 0.36, "highest_filled_level_eV": -5.71, "orbital_gap_eV": 4.99, "zero_point_energy_kJ_per_mol": 935.9, "entropy_at_298_K_J_per_mol_K": 628, "strongest_harmonic_infrared_bands_[cm⁻¹,km/mol]": [[488, 131], [686, 129], [1020, 246], [2973, 251], [2981, 242]], "atoms_Å": "V 0.000 0.000 0.000; N -0.217 -1.846 0.186; H 0.426 -2.424 0.709; H -1.122 -2.297 0.164; C -0.570 2.759 -2.492; C -1.469 1.959 -1.557; N -1.084 0.574 -1.391; C -1.290 -0.230 -2.572; H 0.459 2.753 -2.126; H -0.908 3.796 -2.552; H -0.572 2.352 -3.504; H -1.467 2.437 -0.574; H -2.504 2.002 -1.926; H -2.342 -0.189 -2.889; H -1.040 -1.271 -2.366; H -0.680 0.094 -3.425; C 3.714 1.513 0.678; C 2.423 1.607 -0.123; N 1.789 0.331 -0.368; C 2.504 -0.499 -1.308; H 3.536 1.036 1.644; H 4.474 0.933 0.151; H 4.124 2.509 0.858; H 1.717 2.248 0.411; H 2.634 2.109 -1.081; H 3.475 -0.825 -0.915; H 2.693 0.032 -2.253; H 1.926 -1.397 -1.532; C 0.513 2.458 3.194; C 0.368 1.036 2.672; N -0.509 0.917 1.527; C -1.902 1.124 1.845; H 1.217 2.488 4.028; H -0.438 2.857 3.549; H 0.884 3.122 2.410; H 0.007 0.388 3.486; H 1.353 0.656 2.390; H -2.522 0.923 0.970; H -2.232 0.457 2.654; H -2.105 2.154 2.164"}}, {"species": "HNEtMe", "name": "ethylmethylamine", "formula": "C3H9N", "smiles": "CCNC", "spin": "singlet"}], "run_times": ["search over shapes, conformers and spins, with the learned potential OrbMol-v2, 4 runs (4 to 49 atoms): 11 to 1,105 s each on 4 vCPUs (AMD EPYC).", "PBE0-D3(BJ) relaxations and vibrations, in the DFT code (49 atoms): 1,349 s on 32 vCPUs (AMD EPYC).", "single points in four functionals, with PBE0's charges and bond orders, in the DFT code, 2 runs (49 to 53 atoms): 541 to 659 s each on 32 vCPUs (AMD EPYC).", "PBE0-D3(BJ) relaxations and vibrations, in the DFT code, 2 runs (4 to 13 atoms): 7 to 25 s each on 4 vCPUs (AMD EPYC).", "single points in four functionals, with PBE0's charges and bond orders, in the DFT code, 2 runs (4 to 13 atoms): 15 to 39 s each on 4 vCPUs (AMD EPYC).", "PBE0-D3(BJ) relaxations and vibrations, in the DFT code (40 atoms): 1,225 s on 16 vCPUs (AMD EPYC).", "single points in four functionals, with PBE0's charges and bond orders, in the DFT code (40 atoms): 492 s on 16 vCPUs (AMD EPYC).", "search for the saddle point, with the learned potential OrbMol-v2 (53 atoms): 4,793 s on 4 vCPUs (AMD EPYC).", "PBE0-D3(BJ) saddle search and vibrations, in the DFT code (53 atoms): 1,114 s on 32 vCPUs (AMD EPYC)."]}